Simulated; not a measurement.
{"formula": "BeSe", "space_group": "F-43m", "property": "relaxed structure and ground state", "method": {"name": "PBE+D3", "program": "dft", "in_general": "The crystal is relaxed with density functional theory in a plane-wave PAW code, using PBE+D3, with spin. That is PBE, a GGA functional, with the D3(BJ) correction for dispersion forces. DFT starts from a learned potential's guess (PET-MAD or PET-OMat) where that lies near the starting structure, and from the starting structure too where the guess goes far. A few collinear magnetic orders are tried wherever a moment survives, and the relaxation keeps the starting symmetry unless such an order lowers it. All this is at 0 K, for perfectly ordered crystals, without zero-point energy, spin–orbit coupling or a Hubbard U."}, "structure": {"cell": {"a": 5.109}, "sites": [["Be", "4a", 0, 0, 0], ["Se", "4c", 0.25, 0.25, 0.25]], "relaxed_in": "PBE+D3", "starting_structure": "a calculated one from the Materials Project", "before_relaxation": {"space_group": "F-43m", "cell": {"a": 5.168}, "sites": [["Be", "4a", 0, 0, 0], ["Se", "4c", 0.25, 0.25, 0.25]]}}, "values": {"volume_Å3_per_atom": 16.67, "density_g_per_cm3": 4.38, "formation_energy_eV_per_atom": -0.766, "band_gap_eV": 2.59, "least_direct_gap_eV": 4.52, "magnetic_order": "none"}, "notes_on_the_results": {"notes": ["Relaxed BeSe: space group F-43m, 2 atoms in the primitive cell, 16.67 Å³ per atom, 4.38 g/cm³", "Neighbours: Be has 4 Se at 2.21 Å [BeSe₄ tetrahedron]. Se has 4 Be at 2.21 Å. The shortest Be–Be distance is 3.61 Å.", "Formation energy: −0.766 eV per atom, from hcp Be (space group P6_3/mmc) and trigonal Se (space group P3_121).", "Magnetism: no moments survive from a start with parallel spins.", "Band gap (PBE+D3): 2.59 eV, indirect, from Γ to X. The least direct gap is 4.52 eV, at Γ."]}, "run_times": {"this_calculation": ["PBE+D3 single point, 2 runs (2 atoms): 1 s (10×10×10 k-mesh) and 4 s (7×7×7 k-mesh, spin-polarised) on 4 vCPUs.", "PBE+D3 relaxation (2 atoms, 7×7×7 k-mesh, 4 steps): 2 s on 4 vCPUs (AMD EPYC).", "PBE+D3 single point with band energies, 3 runs (2 atoms, 7×7×7 k-mesh): from 1 s (bands at 12 k-points) to 3 s (bands at 72 k-points) on 4 vCPUs, summing to 5 s.", "s-dftd3, D3 dispersion energies at several volumes (2 atoms): 1 s on 4 vCPUs (AMD EPYC).", "Together these used 52 vCPU-seconds."]}}